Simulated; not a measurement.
{"formula": "Mg3NbRh4", "space_group": "I4/mmm", "property": "electric field gradients and quadrupole couplings", "method": {"name": "r²SCAN", "program": "dft", "known_error": "In our tests on 74 crystals, 83 quadrupole couplings of various elements lay typically 10% from the measured ones, and within 25% four times in five, though small ones can be far off."}, "notes": ["The gradients are for atoms at rest. Vzz is the tensor's principal value of largest size. A coupling is the size of eQVzz/h, for the isotope's tabulated quadrupole moment Q (Stone, IAEA, INDC(NDS)-0833, 2021). A site's number counts its element's sites in the structure's order."], "caution": "Some of these results are doubtful; see the notes after them.", "structure": {"cell": {"a": 4.383, "c": 12.46}, "sites": [["Mg", "2a", 0, 0, 0], ["Mg", "4e", 0, 0, 0.2467], ["Nb", "2b", 0, 0, 0.5], ["Rh", "8g", 0, 0.5, 0.1222]], "relaxed_in": "r²SCAN", "starting_structure": "a guess, made by putting other elements into another crystal's structure, and relaxing or resizing it with learned potentials"}, "values": {"sites": {"Mg1": {"Vzz_1e21_V_per_m2": 0.07, "asymmetry": 0.0, "isotope": "25Mg", "quadrupole_coupling_size_MHz": 0.355, "highest_NQR_line_MHz": 0.107}, "Mg2": {"Vzz_1e21_V_per_m2": 0.0}, "Nb": {"Vzz_1e21_V_per_m2": 0.18, "asymmetry": 0.0, "Vzz_axis": "along c", "isotope": "93Nb", "quadrupole_coupling_size_MHz": 1.41, "highest_NQR_line_MHz": 0.235}, "Rh": {"Vzz_1e21_V_per_m2": 3.73, "asymmetry": 0.8}}}, "ground_state": {"method": "r²SCAN", "program": "dft", "energy_above_hull_meV_per_atom": 0, "magnetic_order": "none"}, "notes_on_the_results": {"notes": ["By Löwdin's projections, Nb's d orbitals hold 4.16 electrons, and dxy + dx²−y² − (dxz + dyz)/2 − dz² is −0.04, with z along the axis of Vzz. These counts move charge from anions to cations, so they compare only between sites with like neighbours, and to about 0.03 electron. A positive imbalance makes Vzz more positive, but uneven p orbitals, which aren't counted, often outweigh it.", "At Mg2, Vzz is under 0.005 in size, and is counted as zero.", "At Mg1 and Rh, a coarser mesh of k-points may change the gradient by up to a quarter, or by 0.04 × 10²¹ V/m² where it is small.", "The remaining notes are on the crystal's structure and ground state.", "Learned potentials relaxed some other structures of this formula and put them higher, and DFT didn't calculate them, so one may still be lower."]}, "run_times": {"this_property": ["r²SCAN single point with electric field gradients (8 atoms, 4,000 k-points): 14 s on 16 vCPUs (AMD EPYC).", "r²SCAN single point with electric field gradients (8 atoms, 1,728 k-points): 27 s on 4 vCPUs (AMD EPYC).", "r²SCAN single point (8 atoms, 800 k-points): 19 s on 4 vCPUs (AMD EPYC).", "Together these used 6.8 vCPU-minutes."]}}